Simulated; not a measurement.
{"formula": "Cs2CeBi2S6", "space_group": "C2/m", "property": "relaxed structure and formation energy", "method": {"name": "r²SCAN+rVV10", "program": "dft", "known_error": "On compounds with a large volume per atom in our tests, it missed measured formation enthalpies by 0.06 eV per atom and volumes by 1.7% on average. Its competing phases and elements may have used any of our builds. Put on one zero, their energies agreed within 0.13 meV per atom in nine of ten, but about one magnetic run in fifty ended in another state."}, "notes": ["A learned potential took the relaxation's first steps, and DFT finished it. No distortion of lower symmetry was looked for, except any that an order of spins or orbitals brings, so the crystal may be unstable against one.", "The values with spin–orbit coupling rest on a further run, with no atom moved. All the others leave it out. In our tests on four compounds of Pb, formation energies lay 0.12 eV per atom below measured enthalpies on average without the coupling, and 0.03 below with it.", "The hull is built from a list of measured and predicted phases of these elements, in the same method. Most of those were relaxed by a learned potential and then loosely by DFT, which in a few left the potential's cell as it was.", "Without spin–orbit coupling, which lowers free atoms of Tl, Pb, Bi and Po, the cohesive energy is too high.", "A label such as S1 counts that element's sites, in the structure's order.", "The formation energy is relative to bcc Cs, fcc Ce, rhombohedral Bi and orthorhombic S₈.", "Our list of phases has no other structure of this formula, so none was compared.", "r²SCAN leaves the 4f electron of trivalent Ce at the Fermi level, which can make an insulator a metal. A partly filled 4f shell has several states in r²SCAN, and a calculation can end in one that is up to 0.1 eV per atom above the lowest."], "caution": "Some of these results are doubtful; see the notes after them.", "values": {"formation_energy_eV_per_atom": -1.243, "energy_above_hull_meV_per_atom": 9, "cohesive_energy_eV_per_atom": 3.92, "band_gap_eV": 1.02, "gap_is_direct": true, "least_direct_gap_eV": 1.02, "density_g_per_cm3": 4.76, "volume_Å3_per_atom": 32.24, "magnetic_order": "none", "formation_energy_with_spin_orbit_eV_per_atom": -1.179, "band_gap_with_spin_orbit_eV": 0.93, "least_direct_gap_with_spin_orbit_eV": 0.94, "dimensions_of_bonding": 3, "is_polar": false, "nearest_neighbours_Å": {"Ce–S": 2.73, "Bi–S": 2.82, "Cs–S": 3.48}, "neighbours": {"Cs": "6 S (2 at 3.48 and 4 at 3.50 Å)", "Ce": "6 S (2 at 2.73 and 4 at 2.75 Å) [CeS₆ octahedron, angles 87 to 93°]", "Bi": "6 S (2 at 2.82, 2 at 2.83 and 2 at 2.84 Å) [BiS₆ octahedron, angles 84 to 94°]", "S1": "1 Ce at 2.73 Å, 2 Bi at 2.84 Å and 2 Cs at 3.48 Å", "S2": "1 Ce at 2.75 Å, 2 Bi at 2.82 and 2.83 Å and 2 Cs at 3.50 Å"}, "lowest_mixture_of_other_formulas": [{"formula": "CsBiS2", "space_group": "R-3m", "share_of_atoms": 0.615, "formation_energy_eV_per_atom": -0.935, "structure_is_by_analogy": true}, {"formula": "Ce3S5", "space_group": "Pnma", "share_of_atoms": 0.168, "formation_energy_eV_per_atom": -2.321, "structure_is_by_analogy": true}, {"formula": "CsCe2S6", "space_group": "Amm2", "share_of_atoms": 0.126, "formation_energy_eV_per_atom": -1.72, "structure_is_by_analogy": true}, {"formula": "Cs2Bi4S7", "space_group": "P2_1/m", "share_of_atoms": 0.091, "formation_energy_eV_per_atom": -0.772, "structure_is_by_analogy": true}], "energy_above_that_mixture_meV_per_atom": 9}, "structure": {"cell": {"a": 7.072, "b": 12.265, "c": 8.535, "beta": 106.67}, "sites": [["Cs", "4g", 0, 0.1697, 0], ["Ce", "2c", 0, 0, 0.5], ["Bi", "4h", 0, 0.3326, 0.5], ["S", "4i", 0.2593, 0, 0.3162], ["S", "8j", 0.2255, 0.1626, 0.6842]], "relaxed_in": "r²SCAN+rVV10", "before_relaxation": {"source": "a calculated one from the Alexandria database", "space_group": "C2/m", "cell": {"a": 7.167, "b": 12.407, "c": 8.629, "beta": 106.76}, "sites": [["Cs", "4g", 0, 0.1696, 0], ["Ce", "2c", 0, 0, 0.5], ["Bi", "4h", 0, 0.3324, 0.5], ["S", "4i", 0.2579, 0, 0.3188], ["S", "8j", 0.2242, 0.1628, 0.6817]]}}, "notes_on_the_results": {"notes": ["Through its 6 S, Ce shares edges with 6 Bi. Through its 6 S, Bi shares edges with 3 Ce and 3 Bi. That count leaves out Cs.", "The relaxed crystal is itself among the listed phases, one from Alexandria.", "No moments survive from a start with parallel spins.", "The band gap is direct, at the zone-boundary point k = (0, 0, 0.5). Here k is in the reciprocal axes of the conventional cell.", "Spin–orbit coupling narrows the gap in r²SCAN+rVV10 little, if at all. In our tests on such compounds of Pb, Bi or Po, that gap was typically 20 to 30% narrower than HSE06's, which may itself be too wide.", "Its Ce comes out tetravalent, with no moment, which is doubtful in a compound without N, O, F or Cl: in our tests Ce was trivalent in all 30 such compounds that had a gap and a measured structure, though most of their formulas ask for that. So the real crystal, if it exists, may have moments on Ce, and then a narrower gap or none, whatever the method's usual error."]}, "run_times": {"relaxation_and_ground_state": ["The learned potential PET-MAD, first guess at the structure, which DFT may not use (11 atoms): 11 s on 4 vCPUs (AMD EPYC).", "r²SCAN+rVV10 single point, 2 runs (11 atoms): 15 s (3×3×3 k-mesh) and 27 s (30 k-points, spin-polarised) on 4 vCPUs (Intel Xeon).", "r²SCAN+rVV10 single point (11 atoms, 108 k-points): 14 s on 16 vCPUs (Intel Xeon).", "r²SCAN+rVV10 relaxation (11 atoms, 48 k-points, 5 steps): 18 s on 16 vCPUs (Intel Xeon).", "r²SCAN+rVV10 single point with band energies (11 atoms, 30 k-points, bands at 76 k-points): 15 s on 16 vCPUs (Intel Xeon).", "r²SCAN+rVV10 single point with band energies (11 atoms, 30 k-points, bands at 17 k-points): 32 s on 4 vCPUs (Intel Xeon).", "r²SCAN+rVV10+SOC single point with band energies (11 atoms, 3×3×3 k-mesh, bands at 10 k-points): 12 s on 16 vCPUs (Intel Xeon).", "Together these used 21 vCPU-minutes."]}}